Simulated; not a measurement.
{"formula": "Y5AgAu2", "space_group": "I4/mcm", "property": "relaxed structure and formation energy", "method": {"name": "r²SCAN", "program": "our DFT code", "known_error": "On alloys and other crystals with few anions or none in our tests, it missed measured formation enthalpies by 0.05 eV per atom and volumes by 1.5% on average. Its competing phases and elements may have used any of our builds. Put on one zero, their energies agreed within 0.13 meV per atom in nine of ten, but about one magnetic run in fifty ended in another state."}, "notes": ["A learned potential took the relaxation's first steps, and DFT finished it. No distortion of lower symmetry was looked for, except any that an order of spins or orbitals brings, so the crystal may be unstable against one.", "The values with spin–orbit coupling rest on a further run, with no atom moved and the spins started along c. All the others leave it out. In our tests on six compounds, our DFT code and VASP differed by 0.01 eV per atom on average in the coupling's effect on the formation energy.", "The hull is built from a list of measured and predicted phases of these elements, in the same method. Most of those were relaxed by a learned potential and then loosely by DFT, which in a few left the potential's cell as it was.", "In our tests the cohesive energies of 22 transition metals missed by 0.4 eV per atom on average, and a compound carries its elements' errors in proportion.", "The states at the Fermi level are averaged over about 0.1 eV.", "A label such as Y1 counts that element's sites, in the structure's order.", "The formation energy is relative to hcp Y (ferromagnetic in r²SCAN, unlike the real metal; the moments lower that metal by about 40 meV per Y atom), fcc Ag and fcc Au.", "Our list of phases has no other structure of this formula, so none was compared."], "caution": "Some of these results are doubtful; see the notes after them.", "values": {"formation_energy_eV_per_atom": -0.547, "energy_above_hull_meV_per_atom": 65, "cohesive_energy_eV_per_atom": 4.34, "band_gap_eV": 0.0, "states_at_fermi_level_per_eV_per_atom": 0.91, "unenhanced_sommerfeld_coefficient_mJ_per_K2_per_mol_of_atoms": 2.14, "density_g_per_cm3": 7.48, "volume_Å3_per_atom": 26.24, "magnetic_order": "ferromagnetic", "kind_of_order_is_decided_in_this_method": true, "net_moment_μB_per_formula_unit": 0.76, "formation_energy_with_spin_orbit_eV_per_atom": -0.576, "band_gap_with_spin_orbit_eV": 0.0, "states_at_fermi_level_with_spin_orbit_per_eV_per_atom": 0.95, "dimensions_of_bonding": 3, "is_polar": false, "nearest_neighbours_Å": {"Y–Au": 2.97, "Y–Ag": 3.19}, "neighbours": {"Y1": "4 Au at 3.16 Å, 2 Ag at 3.19 Å and 8 Y at 3.55 Å", "Y2": "3 Au (1 at 2.97 and 2 at 3.00 Å), 2 Ag at 3.35 Å and 7 Y at 3.46 to 3.79 Å", "Ag": "10 Y (2 at 3.19 and 8 at 3.35 Å)", "Au": "8 Y (2 at 2.97, 4 at 3.00 and 2 at 3.16 Å) and 1 Au at 3.09 Å"}, "lowest_mixture_of_other_formulas": [{"formula": "Y2Au", "space_group": "Pnma", "share_of_atoms": 0.75, "formation_energy_eV_per_atom": -0.709, "structure_is_from": "the Materials Project"}, {"formula": "YAg", "space_group": "Pm-3m", "share_of_atoms": 0.25, "formation_energy_eV_per_atom": -0.323, "structure_is_from": "the Materials Project"}], "energy_above_that_mixture_meV_per_atom": 65}, "structure": {"cell": {"a": 8.112, "c": 12.763}, "sites": [["Y", "4c", 0, 0, 0], ["Y", "16l", 0.1595, 0.6595, 0.1417], ["Ag", "4a", 0, 0, 0.25], ["Au", "8h", 0.3652, 0.8652, 0]], "relaxed_in": "r²SCAN", "before_relaxation": {"source": "a calculated one from the Alexandria database", "space_group": "I4/mcm", "cell": {"a": 8.096, "c": 12.965}, "sites": [["Y", "4c", 0, 0, 0], ["Y", "16l", 0.1586, 0.6586, 0.1433], ["Ag", "4a", 0, 0, 0.25], ["Au", "8h", 0.3653, 0.8653, 0]]}}, "notes_on_the_results": {"notes": ["DFT often gives a metal weak moments that the real one lacks, so this one's may not be real."]}, "run_times": {"relaxation_and_ground_state": ["The learned potential PET-MAD, first guess at the structure, which DFT may not use (16 atoms): 13 s on 4 vCPUs (AMD EPYC).", "Our DFT code, r²SCAN single point, 6 runs (16 atoms): from 19 s (75 k-points, light settings) to 48 s (3×3×3 k-mesh, spin-polarised) on 4 vCPUs (Intel Xeon), summing to 3.8 min.", "Our DFT code, r²SCAN single point, 5 runs (spin-polarised): from 32 s (16 atoms, 75 k-points, light settings) to 39 s (32 atoms, 36 k-points, light settings) on 16 vCPUs (Intel Xeon), summing to 2.8 min.", "Our DFT code, r²SCAN relaxation, 3 runs (16 atoms, 5×5×5 k-mesh): from 15 s (5 steps) to 45 s (spin-polarised, 7 steps) on 16 vCPUs (Intel Xeon), summing to 86 s.", "Our DFT code, r²SCAN single point with band energies (16 atoms, 6×6×6 k-mesh, bands at 59 k-points, spin-polarised): 66 s on 16 vCPUs (Intel Xeon).", "Our DFT code, r²SCAN single point with density of states (16 atoms, 75 k-points, 600-point k-mesh for the density of states, spin-polarised): 32 s on 16 vCPUs (Intel Xeon).", "Our DFT code, r²SCAN+SOC single point with density of states (16 atoms, 75 k-points, 600-point k-mesh for the density of states): 3.5 min on 16 vCPUs (Intel Xeon).", "Together these used 2.8 vCPU-hours."]}}